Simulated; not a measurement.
{"formula": "MnFe2CuN", "space_group": "P4/mmm", "property": "orbital make-up of the electronic states", "method": {"name": "r²SCAN, with Löwdin's projections of the states", "program": "our DFT code", "known_error": "In our tests on 61 crystals, our DFT code and VASP agreed within 0.05 eV on a centre and 1 point on a share nine times in ten, but another choice of orbitals often changes a share by 10 to 60% of itself, and typically moves a centre by 0.1 eV, or by 0.3 for an early metal's d and 0.7 for a metal's p."}, "notes": ["Our DFT code projects the states on free atoms' orbitals, made orthogonal by Löwdin's method, and our own script averages over energy, so counts and shares are approximate.", "A shell's centre is the mean energy of the middle 80% of its filled states, over all its element's atoms, and its marks are the means around their 10% and 90% points. Its count includes its share of the bonds, so a formally empty shell has one too.", "What a shell has below the lowest energy that is counted, as in the 2s bands of N, O and F, is left out, so its count can be short.", "Energies are from the Fermi level, and states are counted down to −12 eV. A shell may have gaps between its marks, so its centre is a mean and needn't be a level. Weight in a distant band can pull a mark far out, and the centre too.", "Densities of states are of both spins, and are converged to about 5%, except beside narrow peaks and in dips. Those at the Fermi level are averaged over about 0.1 eV, so beside a steep edge they take in its tail.", "The rest of the states lies in shells that aren't named, such as most elements' outer s, or in no orbital, as between the atoms. Most metals' empty p shells aren't projected on, so their neighbours' counts and shares take in part of that weight.", "The remaining notes are on the crystal's structure and ground state.", "r²SCAN can give a metal moments that are too large, or that the real one lacks, and can choose the wrong order.", "r²SCAN puts the magnetic metals Cr, Fe and Co too low in energy beside many of their compounds, so this crystal's energy above the hull may be too high."], "structure": {"cell": {"a": 3.766, "c": 3.971}, "sites": [["Mn", "1a", 0, 0, 0], ["Fe", "2e", 0, 0.5, 0.5], ["Cu", "1c", 0.5, 0.5, 0], ["N", "1b", 0, 0, 0.5]], "relaxed_in": "r²SCAN", "starting_structure": "a calculated one from the Alexandria database"}, "values": {"filled_shells": {"Mn 3d": {"electrons_per_atom": 5.6, "centre_eV": -2.84, "lower_mark_eV": -5.4, "upper_mark_eV": -1.0}, "Fe 3d": {"electrons_per_atom": 6.6, "centre_eV": -2.9, "lower_mark_eV": -5.7, "upper_mark_eV": -0.7}, "Cu 3d": {"electrons_per_atom": 9.7, "centre_eV": -3.08, "lower_mark_eV": -4.1, "upper_mark_eV": -2.1}, "N 2p": {"electrons_per_atom": 4.4, "centre_eV": -6.67, "lower_mark_eV": -8.3, "upper_mark_eV": -2.7}}, "states_at_the_fermi_level_per_eV_per_atom": 0.38, "mean_states_per_eV_per_atom_in_ranges_from_the_fermi_level": {"−1.5 to 0 eV": 0.72, "−0.3 to 0 eV": 0.41, "0 to 0.3 eV": 0.59, "0 to 1.5 eV": 0.58}, "shares_at_the_fermi_level_percent": {"Fe 3d": 63, "Mn 3d": 15, "N 2p": 6, "Cu 3d": 5, "the rest": 12}, "states_at_the_fermi_level_per_eV_per_atom_of_its_element": {"Mn 3d": 0.27, "Fe 3d": 0.59, "Cu 3d": 0.091, "N 2p": 0.11}}, "ground_state": {"method": "r²SCAN", "program": "our DFT code", "energy_above_hull_meV_per_atom": 124, "magnetic_order": "ferromagnetic"}, "notes_on_the_results": {"notes": ["Within 1.5 eV of the Fermi level the density of states, per eV and atom and averaged over about 0.1 eV, is highest (1.09) at −1.30 eV. Within 1.5 eV of the Fermi level it is lowest (0.34) at −0.05 eV."]}, "run_times": {"this_property": ["Our DFT code, r²SCAN single point with density of states (5 atoms, 900 k-points, 17×17×17 k-mesh for the density of states, spin-polarised): 26 s on 16 vCPUs (AMD EPYC)."]}}